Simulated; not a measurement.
{"formula": "EuAu2Al2", "space_group": "P4/nmm", "property": "Mössbauer parameters", "of": {"nucleus": "197Au"}, "method": {"name": "r²SCAN", "program": "dft", "known_error": "Those of linear gold(I) were 11 to 38% too small, and those of square-planar gold(III) up to 1.9 mm/s off, most of all where the measured one is near zero. These runs use the DFT code's usual PAW data, as the ground state did."}, "notes": ["The hyperfine field rests on the calculated magnetic order, leaves out its orbital and dipolar parts, which can be as large, and isn't given as a value. It has hardly been tested at this nucleus, and may be several times off.", "Spin–orbit coupling is left out, which can move the gradients at and beside Eu and Au. In our tests it moved some heavy elements' by next to nothing, and Bi's in Bi₂Se₃ by over half.", "The gradients are those of the magnetic state, whose order, uneven filling of the orbitals or slight distortion can give a site a gradient or an asymmetry that the structure's symmetry forbids.", "The line was fitted to shifts from −1.47 to +2.45 mm/s, so one outside that range may be further off.", "The remaining notes are on the crystal's structure and ground state.", "r²SCAN puts Eu's filled 4f levels too high, which narrows the gap of a compound of divalent Eu or closes it, and its volume can be 5% too small.", "r²SCAN can choose the wrong magnetic order in a metal."], "caution": "Some of these results are doubtful; see the notes after them.", "values": {"sites": {"Au1": {"isomer_shift_mm_per_s": null, "quadrupole_splitting_mm_per_s": -0.32, "Vzz_1e21_V_per_m2": -3.04, "asymmetry": 0.03, "Vzz_axis": "along c", "contact_hyperfine_field_T": null}, "Au2": {"isomer_shift_mm_per_s": null, "quadrupole_splitting_mm_per_s": 0.36, "Vzz_1e21_V_per_m2": 3.38, "asymmetry": 0.26, "Vzz_axis": "along c (towards a neighbouring Al)", "contact_hyperfine_field_T": null}}}, "structure": {"origin_choice": 2, "cell": {"a": 4.432, "c": 10.466}, "sites": [["Eu", "2c", 0.25, 0.25, 0.2488], ["Au", "2a", 0.75, 0.25, 0], ["Au", "2c", 0.25, 0.25, 0.6304], ["Al", "2b", 0.75, 0.25, 0.5], ["Al", "2c", 0.25, 0.25, 0.8721]], "relaxed_in": "r²SCAN", "starting_structure": "a calculated one from the Materials Project"}, "ground_state": {"method": "r²SCAN", "program": "dft", "energy_above_hull_meV_per_atom": 0, "magnetic_order": "antiferromagnetic"}, "notes_on_the_results": {"notes": ["The parameters are for atoms at rest. Velocities are for the γ ray of 77.3 keV. The splitting has the sign of eQVzz, for the ground level's tabulated quadrupole moment Q of +547 mb (Stone, IAEA, INDC(NDS)-0833, 2021). A site's number counts its element's sites in the structure's order.", "At Au1 the isomer shift comes out as +4.47 mm/s.", "At Au1, a coarser mesh of k-points changes the quadrupole splitting by 0.02 mm/s.", "At Au1 the calculation gives a contact hyperfine field of zero.", "At Au2 the isomer shift comes out as +5.57 mm/s.", "At Au2, a coarser mesh of k-points changes the quadrupole splitting by 0.02 mm/s.", "At Au2 the calculation gives a contact hyperfine field of size 5.6 T.", "By Löwdin's projections in the DFT code, Au1's d orbitals hold 9.59 electrons, and dxy + dx²−y² − (dxz + dyz)/2 − dz² is +0.01, with z along the axis of Vzz; Au2's d orbitals hold 9.54 electrons, and dxy + dx²−y² − (dxz + dyz)/2 − dz² is 0.00, with z along the axis of Vzz. These counts move charge from anions to cations, so they compare only between sites with like neighbours, and to about 0.03 electron. A positive imbalance makes Vzz more positive, but uneven p orbitals, which aren't counted, often outweigh it.", "The isomer shift is against a source in Pt, from the density at the nucleus by a straight line that is fitted to the measured shifts of 12 sites. It misses those by nearly a fifth of their range, so the shift isn't given as a value.", "The remaining notes are on the crystal's structure and ground state.", "Spin–orbit coupling takes the ground state's density of states at the Fermi level from 0.64 to 0.86 per eV per atom. So large a change may come from a sharp peak, and is then unreliable."]}, "run_times": {"this_property": ["r²SCAN single point with electric field gradients (20 atoms, 486 k-points, spin-polarised): 88 s on 16 vCPUs (Intel Xeon).", "r²SCAN single point with electric field gradients on a coarser k-mesh as a check (20 atoms, 216 k-points, spin-polarised): 4.1 min on 4 vCPUs (Intel Xeon).", "r²SCAN single point (20 atoms, 216 k-points, spin-polarised): 54 s on 16 vCPUs (AMD EPYC).", "Together these used 54 vCPU-minutes."]}}